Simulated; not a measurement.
{"formula": "Zn2Sn2SbAs3", "space_group": "C2", "property": "Bader charges", "method": {"name": "r²SCAN+rVV10, with Bader's analysis of the density", "program": "our DFT code", "known_error": "In our tests on over 100 crystals, our DFT code's and VASP's mean charges of an element differed by 0.01 e in the median, and by about 0.3 e at most, in perchlorates, where our DFT code's match a calculation with all the electrons."}, "notes": ["A Bader charge is not an oxidation state: in a salt it's usually smaller, and in an alloy it also counts how the atoms share the space.", "Our own script averages the atoms' charges, and gives any maximum of the density on a bond between two like atoms of a non-metal or metalloid to those atoms.", "The values leave out spin–orbit coupling.", "The remaining notes are on the crystal's structure and ground state.", "The ground state's two gaps alone don't show whether spin–orbit coupling has inverted the bands.", "With spin–orbit coupling a gap in r²SCAN+rVV10 is usually too narrow, unless the bands are inverted, so it needn't be nearer the real one than the gap without."], "caution": "The crystal's structure or ground state is in some doubt; see the notes after the results.", "structure": {"cell": {"a": 13.328, "b": 5.943, "c": 5.956, "beta": 116.46}, "sites": [["Zn", "4c", 0.1314, 0, 0.8672], ["Sn", "4c", 0.1276, 0.4761, 0.3874], ["Sb", "2a", 0, 0.7682, 0], ["As", "2b", 0, 0.2106, 0.5], ["As", "4c", 0.2498, 0.7372, 0.7707]], "relaxed_in": "r²SCAN+rVV10", "starting_structure": "a calculated one from the Open Quantum Materials Database"}, "values": {"mean_charges_e": {"Zn": 0.52, "Sn": 0.7, "Sb": -0.36, "As": -0.69}, "mean_basin_volumes_Å3": {"Zn": 16.7, "Sn": 25.9, "Sb": 35.8, "As": 30.0}}, "ground_state": {"method": "r²SCAN+rVV10", "program": "our DFT code", "energy_above_hull_meV_per_atom": 14, "magnetic_order": "none"}, "notes_on_the_results": {"notes": ["The remaining notes are on the crystal's structure and ground state.", "In r²SCAN+rVV10, a gap as narrow as this crystal's is often half the real one, or less."]}, "run_times": {"this_property": ["Our DFT code, r²SCAN+rVV10 single point with Bader charges (8 atoms, 200 k-points): 40 s on 4 vCPUs (AMD EPYC)."]}}